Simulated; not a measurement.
{"material": "amorphous SiO₂/largely crystalline HfO₂ with an oxide layer of 50% La and 50% Nb", "family": "dipole layers between amorphous silica and largely crystalline hafnia", "design": {"dopant": "La", "codopant": "Nb", "share": 50}, "added_cations_1e14_per_cm2": {"La": 3.63, "Nb": 3.63}, "method": "Learned potentials made this structure. NEP89 quenched the two films, and PET-MAD relaxed them, and then, with every mass set to 25 u, melted the middle of the stack at 5000 K, held it at 3200 K for 4.5 ps, cooled it to 1400 K in 9 ps and then to 100 K, and relaxed it. r²SCAN at 500 eV (PAW, Γ point, dipole correction) then relaxed it for up to 12 steps, towards 0.12 eV/Å. Atoms tagged 0 stayed where the potentials put them, and those tagged 2 moved as one body. The undoped stacks' and crystalline oxides' values were calculated beforehand in the DFT code, with the same PAW files. A threshold shift is the vacuum step of a blank, which is the same stack with a layer of HfO₂, less this stack's.", "check_against_measurements": "This method missed its check: for six elements, differences between mean shifts were 0.32 V off, where 0.25 was allowed and predicting no change gives 0.44. That supports a large change's direction, and not its size. The other quantities are unchecked. No measured shift was compared for Nb.", "limits": "There is no silicon channel, gate metal or fixed charge, and the layer was put at the interface by hand. The potentials have no explicit long-range electrostatics. PET-MAD's energies favour large dipoles more than r²SCAN's do, so it probably exaggerates differences between layers. The slab's free faces can set its gap. The melt's height is fixed by an assumed volume for each oxide, which the added thickness mostly repeats.", "note": "This is one small glass. Its step scatters from glass to glass by 0.6 to 1.2 V, depending on the layer, so only the mean of many is a prediction. A state's shares are as the DFT code divides it among the atoms, and another division would give other shares.", "zero_of_the_shifts": "The blank only adds HfO₂ to HfO₂, which should shift nothing, yet its vacuum step lies 0.26 ± 0.05 V from that of the stack with no layer, for an unknown cause. So the zero of these shifts is unsure by about that much, and those from the blank were mostly more negative than the measured ones.", "threshold_shift_of_all_cells_V": {"mean": -0.347, "standard_error": 0.067, "cells": 127, "mean_from_the_stack_with_no_layer": -0.077}, "r2SCAN": {"vacuum_step_hafnia_less_silica_eV": -1.133, "slab_gap_eV": 3.478, "highest_filled_state_shares": {"O": 0.95, "Si": 0.0, "Hf": 0.04, "Nb": 0.0, "La": 0.01}, "lowest_empty_state_shares": {"O": 0.34, "Si": 0.01, "Hf": 0.03, "Nb": 0.59, "La": 0.03}, "threshold_shift_V": -0.133, "largest_force_left_eV_per_angstrom": 0.074, "dopants": {"La": {"effective_coordination_number": 5.86, "oxygen_bond_angstrom": 2.429, "share_of_its_oxygens_on_Si": 0.41, "share_of_its_oxygens_on_Hf": 0.59}, "Nb": {"effective_coordination_number": 4.75, "oxygen_bond_angstrom": 1.925, "share_of_its_oxygens_on_Si": 0.26, "share_of_its_oxygens_on_Hf": 0.63}}, "Si_O_Si_bridges": 42, "oxygens_on_one_Si": 12, "O_O_bonds": 0}, "structure_from_the_learned_potentials": {"cell_angstrom": [10.5, 10.5, 30.0], "elements": "O O Si O O O O O O Si Si O Si Si Si O O O Si O O O Si O O O Si Si O O Si O O O Si O Si O O Si O O O O O Si O Si O Si Si O O Si Si Si O O O O O Si O O O O Si Si O O O O Hf O O Hf Hf O O Hf O O O Hf O O O O O O O O O Hf O O O Hf Hf O O Hf O Hf O O Hf O Hf O Hf O O O Hf O Hf Hf O O O O O Hf Hf O Hf Hf Hf Hf O O O O O O Hf O O O O Hf O O Nb O O O O O O O Nb La O O O O O La La O O Nb Nb La O O", "tags": "011110111000001011111011111000010110111000100010011000110110111011010101211221211111222112112222112221111222212121111222221121121111112211222222111111111111111111111111", "positions_angstrom": [[4.499, 5.243, 8.249], [1.891, 2.282, 9.851], [2.59, 1.897, 13.609], [4.33, 10.379, 13.886], [8.612, 6.394, 16.526], [5.368, 9.921, 8.079], [5.38, 7.093, 9.838], [9.758, 10.087, 13.18], [0.007, 5.816, 10.553], [0.792, 3.009, 8.9], [7.914, 2.068, 6.625], [8.447, 5.785, 8.758], [2.76, 0.124, 5.885], [0.438, 2.083, 6.115], [9.272, 4.92, 9.974], [2.792, 8.955, 5.471], [0.053, 5.276, 13.148], [9.988, 7.722, 12.188], [0.345, 6.383, 12.028], [8.248, 4.64, 11.195], [1.874, 6.902, 12.343], [0.823, 3.657, 5.73], [5.722, 7.639, 11.331], [6.179, 0.93, 10.116], [6.3, 3.636, 15.717], [8.554, 0.048, 10.896], [2.22, 0.843, 10.626], [3.788, 9.513, 8.272], [1.086, 4.467, 8.181], [6.609, 2.054, 5.62], [2.963, 7.455, 6.302], [3.367, 5.654, 10.627], [4.731, 3.863, 5.995], [6.456, 4.029, 13.046], [4.738, 5.596, 9.762], [4.02, 1.155, 5.466], [0.554, 4.268, 14.313], [3.945, 5.361, 13.205], [6.441, 9.022, 11.155], [8.201, 5.135, 7.302], [9.337, 1.757, 5.872], [6.716, 5.608, 6.732], [0.735, 0.217, 11.004], [8.079, 3.522, 7.329], [2.84, 0.066, 7.504], [6.01, 0.874, 8.495], [1.557, 3.181, 13.66], [5.057, 2.26, 6.153], [9.622, 5.495, 6.531], [9.836, 0.524, 11.811], [6.976, 0.03, 11.23], [3.342, 8.028, 7.779], [1.396, 0.926, 5.425], [5.08, 5.308, 6.72], [3.365, 6.349, 12.091], [6.756, 4.911, 11.724], [7.493, 1.018, 7.816], [4.29, 7.715, 12.142], [1.986, 0.706, 14.512], [1.676, 6.366, 6.319], [5.735, 4.553, 10.504], [5.874, 10.438, 14.215], [9.876, 3.438, 9.61], [4.261, 6.503, 5.922], [3.192, 10.195, 9.839], [0.245, 8.218, 14.738], [0.707, 5.04, 6.668], [9.673, 8.526, 13.556], [0.707, 1.94, 7.697], [2.838, 1.37, 12.058], [5.08, 1.998, 7.766], [6.716, 0.431, 12.803], [9.029, 4.705, 23.036], [5.492, 10.293, 20.931], [6.611, 6.5, 12.061], [3.778, 2.119, 24.142], [7.278, 2.12, 24.144], [9.717, 3.658, 14.976], [5.527, 6.068, 24.517], [0.284, 5.732, 20.256], [1.843, 10.141, 20.937], [6.303, 2.053, 19.823], [7.277, 8.839, 19.604], [7.404, 0.514, 20.41], [0.274, 8.842, 22.76], [9.03, 3.263, 24.566], [3.777, 8.841, 22.757], [9.709, 1.329, 16.332], [8.695, 2.222, 20.676], [3.782, 6.12, 22.558], [5.21, 4.046, 18.25], [5.49, 7.333, 20.559], [7.272, 8.84, 22.759], [9.022, 9.954, 23.044], [7.276, 6.121, 22.558], [9.023, 0.82, 24.516], [2.33, 2.254, 20.624], [0.263, 1.95, 20.603], [5.525, 9.958, 23.046], [7.282, 3.591, 22.75], [2.027, 3.261, 24.56], [0.286, 9.056, 20.127], [3.905, 1.711, 18.829], [6.553, 5.138, 17.279], [8.854, 5.045, 20.971], [0.278, 6.122, 22.557], [5.53, 4.708, 23.035], [5.526, 0.823, 24.523], [0.274, 7.364, 24.146], [9.201, 10.057, 20.979], [3.776, 7.366, 24.146], [7.244, 5.755, 19.131], [9.022, 8.509, 24.571], [3.54, 5.986, 18.834], [10.393, 7.482, 16.702], [2.226, 5.018, 20.86], [7.292, 3.771, 20.075], [0.276, 2.118, 24.14], [2.025, 6.066, 24.513], [3.78, 3.59, 22.748], [2.026, 0.819, 24.513], [0.274, 0.871, 22.557], [9.55, 1.988, 12.352], [3.442, 3.676, 19.443], [7.272, 7.365, 24.148], [9.51, 7.44, 20.311], [2.539, 5.722, 17.075], [2.025, 9.953, 23.041], [7.543, 6.955, 20.62], [3.481, 6.915, 20.566], [6.034, 7.328, 17.386], [2.032, 7.575, 16.456], [3.726, 8.859, 19.544], [1.535, 7.485, 20.462], [3.783, 0.871, 22.559], [2.025, 8.508, 24.569], [3.622, 0.48, 20.347], [0.154, 3.72, 19.68], [7.273, 0.871, 22.56], [0.278, 3.591, 22.746], [5.523, 8.512, 24.575], [2.029, 4.705, 23.035], [9.026, 6.068, 24.515], [5.528, 3.265, 24.561], [9.416, 0.015, 17.513], [6.092, 8.975, 14.935], [6.363, 6.082, 15.138], [7.861, 3.651, 17.978], [0.47, 6.018, 18.148], [5.575, 4.479, 20.958], [5.389, 10.052, 17.824], [0.105, 0.736, 19.015], [4.944, 4.28, 14.508], [8.113, 2.36, 14.054], [6.54, 0.99, 15.233], [8.753, 8.982, 16.511], [1.163, 5.052, 15.616], [2.235, 3.847, 17.911], [3.974, 2.687, 14.197], [10.236, 3.64, 17.35], [5.878, 1.82, 17.43], [4.085, 5.152, 15.922], [0.164, 8.923, 18.107], [7.253, 7.606, 15.589], [5.549, 8.564, 18.804], [2.621, 9.082, 14.534], [8.254, 7.944, 14.018], [7.906, 0.604, 18.358]]}, "structure_after_r2SCAN": {"cell_angstrom": [10.5, 10.5, 30.0], "elements": "O O Si O O O O O O Si Si O Si Si Si O O O Si O O O Si O O O Si Si O O Si O O O Si O Si O O Si O O O O O Si O Si O Si Si O O Si Si Si O O O O O Si O O O O Si Si O O O O Hf O O Hf Hf O O Hf O O O Hf O O O O O O O O O Hf O O O Hf Hf O O Hf O Hf O O Hf O Hf O Hf O O O Hf O Hf Hf O O O O O Hf Hf O Hf Hf Hf Hf O O O O O O Hf O O O O Hf O O Nb O O O O O O O Nb La O O O O O La La O O Nb Nb La O O", "tags": "011110111000001011111011111000010110111000100010011000110110111011010101211221211111222112112222112221111222212121111222221121121111112211222222111111111111111111111111", "positions_angstrom": [[4.499, 5.243, 8.249], [1.904, 2.279, 9.832], [2.648, 2.026, 13.491], [4.442, 10.47, 13.93], [8.72, 6.427, 16.362], [5.368, 9.921, 8.079], [5.5, 7.118, 9.739], [9.706, 10.136, 13.097], [0.107, 5.879, 10.42], [0.792, 3.009, 8.9], [7.914, 2.068, 6.625], [8.447, 5.785, 8.758], [2.76, 0.124, 5.885], [0.438, 2.083, 6.115], [9.343, 4.962, 9.946], [2.792, 8.955, 5.471], [0.145, 5.444, 13.027], [10.158, 7.874, 11.987], [0.469, 6.498, 11.868], [8.4, 4.713, 11.232], [1.992, 7.001, 12.179], [0.823, 3.657, 5.73], [5.847, 7.693, 11.22], [6.186, 0.966, 10.098], [6.398, 3.622, 15.566], [8.634, 0.164, 10.771], [2.272, 0.842, 10.592], [3.788, 9.513, 8.272], [1.086, 4.467, 8.181], [6.609, 2.054, 5.62], [2.963, 7.455, 6.302], [3.542, 5.646, 10.638], [4.731, 3.863, 5.995], [6.505, 4.058, 12.938], [4.871, 5.614, 9.724], [4.02, 1.155, 5.466], [0.655, 4.384, 14.136], [4.023, 5.539, 13.225], [6.63, 9.039, 11.038], [8.201, 5.135, 7.302], [9.337, 1.757, 5.872], [6.716, 5.608, 6.732], [0.812, 0.183, 10.98], [8.079, 3.522, 7.329], [2.84, 0.066, 7.504], [6.01, 0.874, 8.495], [1.647, 3.326, 13.414], [5.057, 2.26, 6.153], [9.622, 5.495, 6.531], [9.907, 0.563, 11.732], [7.07, 0.074, 11.139], [3.342, 8.028, 7.779], [1.396, 0.926, 5.425], [5.08, 5.308, 6.72], [3.49, 6.461, 12.034], [6.876, 4.961, 11.654], [7.493, 1.018, 7.816], [4.414, 7.82, 12.007], [2.029, 0.905, 14.468], [1.676, 6.366, 6.319], [5.932, 4.583, 10.38], [6.013, 10.461, 14.102], [9.885, 3.451, 9.599], [4.261, 6.503, 5.922], [3.233, 10.182, 9.818], [0.366, 8.288, 14.583], [0.707, 5.04, 6.668], [9.777, 8.555, 13.403], [0.707, 1.94, 7.697], [2.928, 1.379, 11.996], [5.08, 1.998, 7.766], [6.782, 0.486, 12.688], [9.046, 4.716, 22.794], [5.524, 10.291, 20.69], [6.686, 6.54, 11.979], [3.794, 2.129, 23.9], [7.294, 2.13, 23.902], [9.838, 3.752, 14.814], [5.544, 6.078, 24.274], [0.323, 5.722, 20.033], [1.821, 10.193, 20.676], [6.327, 2.048, 19.614], [7.326, 8.851, 19.361], [7.442, 0.529, 20.167], [0.29, 8.852, 22.518], [9.047, 3.273, 24.324], [3.794, 8.851, 22.515], [9.64, 1.36, 15.989], [8.717, 2.235, 20.438], [3.798, 6.13, 22.316], [5.334, 4.023, 18.12], [5.534, 7.403, 20.373], [7.289, 8.85, 22.516], [9.039, 9.964, 22.801], [7.292, 6.131, 22.316], [9.04, 0.83, 24.274], [2.361, 2.269, 20.416], [0.294, 1.951, 20.356], [5.542, 9.968, 22.804], [7.299, 3.601, 22.508], [2.043, 3.271, 24.317], [0.321, 9.005, 19.923], [3.94, 1.726, 18.636], [6.581, 5.16, 17.081], [8.862, 5.058, 20.732], [0.295, 6.132, 22.314], [5.547, 4.718, 22.793], [5.543, 0.833, 24.28], [0.291, 7.375, 23.904], [9.282, 10.119, 20.708], [3.793, 7.376, 23.904], [7.22, 5.796, 18.931], [9.038, 8.519, 24.328], [3.676, 6.029, 18.653], [10.477, 7.524, 16.547], [2.266, 5.032, 20.635], [7.31, 3.776, 19.814], [0.293, 2.128, 23.898], [2.042, 6.076, 24.27], [3.797, 3.6, 22.506], [2.043, 0.829, 24.271], [0.29, 0.881, 22.315], [9.705, 2.04, 12.256], [3.56, 3.698, 19.321], [7.289, 7.375, 23.905], [9.539, 7.441, 20.086], [2.641, 5.75, 16.918], [2.042, 9.963, 22.799], [7.573, 6.976, 20.398], [3.532, 6.955, 20.359], [6.1, 7.366, 17.144], [2.111, 7.626, 16.349], [3.742, 8.877, 19.341], [1.578, 7.49, 20.273], [3.8, 0.881, 22.317], [2.042, 8.519, 24.327], [3.645, 0.474, 20.11], [0.197, 3.746, 19.495], [7.29, 0.881, 22.318], [0.295, 3.601, 22.504], [5.54, 8.522, 24.333], [2.046, 4.715, 22.793], [9.043, 6.078, 24.272], [5.545, 3.275, 24.319], [9.429, 0.089, 17.243], [6.307, 8.958, 14.643], [6.476, 6.046, 14.942], [7.959, 3.687, 17.798], [0.544, 6.053, 17.971], [5.516, 4.463, 20.712], [5.367, 10.047, 17.614], [0.114, 1.04, 18.582], [5.058, 4.352, 14.388], [8.249, 2.381, 13.958], [6.714, 0.97, 15.132], [8.832, 8.992, 16.3], [1.324, 5.105, 15.436], [2.342, 3.909, 17.778], [4.034, 2.793, 14.075], [10.386, 3.538, 17.177], [5.894, 1.83, 17.226], [4.301, 5.199, 15.911], [0.216, 9.037, 17.918], [7.382, 7.572, 15.389], [5.589, 8.567, 18.589], [2.676, 9.262, 14.552], [8.441, 7.801, 13.841], [7.91, 0.609, 18.11]]}, "run_times": ["melt and quench of 2 cells with the learned potential PET-MAD, 64 runs (168 atoms): 2,417 to 5,120 s each on 4 vCPUs (AMD EPYC, Intel Xeon).", "r²SCAN relaxation, 127 runs (168 atoms): 125 to 1,059 s each on 16 vCPUs (AMD EPYC, Intel Xeon).", "HSE06 single point, 4 runs (168 atoms): 414 to 1,059 s each on 16 vCPUs (AMD EPYC, Intel Xeon)."]}